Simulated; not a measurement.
{"formula": "InP", "space_group": "P6_3mc", "property": "lattice thermal conductivity", "of": {"temperature_K": 300}, "method": {"name": "the phonons' Boltzmann equation with three-phonon, four-phonon and isotope scattering, and wave-like tunnelling between branches, on forces from r²SCAN+rVV10", "program": "The DFT code, phono3py 4.13 and FourPhonon 1.3, with our own scripts for the force constants", "known_error": "In our test of r²SCAN near 300 K on 44 crystals that are bonded in three dimensions, it lay typically 13% above single crystals' measured values and 50% above polycrystals', and one in ten was off by a factor of 2."}, "notes": ["The conductivity is a mean over directions, for the perfect lattice as it is at 0 K, whether or not that survives to this temperature.", "The force constants were fitted to the forces in 108 randomly displaced supercells, with Born charges found by perturbation theory with r²SCAN.", "The strongest bonds set the cubic forces' share, which says little of a loosely held atom.", "The carriers' medians are weighted by the heat that each mode carries, and that of the free path needn't be the product of the other two. These medians follow whichever modes still carry the heat, so more scattering can raise them.", "Branches are counted from the lowest at each wavevector.", "The phonons' mesh has 3,971 wavevectors, and a listed mode's share of the heat is that of all its equivalent wavevectors together. The modes nearest Γ also stand for the longer waves that the mesh misses, so their shares, and those of the lowest frequencies, depend on the mesh. The four-phonon rates are sampled at random, so the lifetime and share of a mode that is scattered mostly that way can be far off.", "The grains' walls are taken to scatter every phonon.", "Wavevectors q are in the reciprocal axes of the conventional cell.", "The remaining notes are on the crystal's structure and ground state.", "The gap in r²SCAN+rVV10 is typically 20 to 30% too narrow, by our tests."], "structure": {"cell": {"a": 4.155, "c": 6.82}, "sites": [["In", "2b", "1/3", "2/3", 0], ["P", "2b", "1/3", "2/3", 0.3745]], "relaxed_in": "r²SCAN+rVV10", "starting_structure": "a calculated one from the Open Quantum Materials Database"}, "values": {"conductivity_W_per_m_K": 58, "conductivity_by_axis_W_per_m_K": {"a": 58, "b": 58, "c": 58}, "isotopically_pure_conductivity_W_per_m_K": 59, "conductivity_in_100_nm_grains_W_per_m_K": 14, "lattice_thermal_diffusivity_mm2_per_s": 40, "isochoric_heat_capacity_MJ_per_m3_K": 1.47, "heat_carriers": {"median_free_path_nm": 550, "median_speed_km_per_s": 2.3, "median_lifetime_ps": 300, "percent_of_heat_capacity_that_carries_half_the_heat": 1.6}, "frequency_below_which_heat_is_carried_cm-1": {"50%": 49, "90%": 93}, "percent_of_heat_by_frequency_cm-1": {"0 to 20": 9, "20 to 40": 24, "40 to 60": 34, "60 to 80": 18, "80 to 100": 7, "100 to 120": 5, "over 120": 4}, "percent_of_heat_by_branch": {"1": 24, "2": 29, "3": 24, "4": 8, "5": 14, "6": 1, "7 to 12": 1}, "modes_that_carry_the_most_heat": [{"branch": 3, "at": "q = (1/19, 0, 0)", "equivalent_wavevectors": 6, "frequency_cm-1": 24, "speed_km_per_s": 4.9, "lifetime_ps": 1100, "percent_of_heat": 4.9}, {"branch": 3, "at": "q = (1/19, 0, 1/11)", "equivalent_wavevectors": 12, "frequency_cm-1": 32, "speed_km_per_s": 4.7, "lifetime_ps": 460, "percent_of_heat": 3.4}, {"branch": 2, "at": "q = (1/19, 0, 1/11)", "equivalent_wavevectors": 12, "frequency_cm-1": 19, "speed_km_per_s": 3.0, "lifetime_ps": 840, "percent_of_heat": 2.4}, {"branch": 3, "at": "q = (1/19, 0, 2/11)", "equivalent_wavevectors": 12, "frequency_cm-1": 51, "speed_km_per_s": 4.8, "lifetime_ps": 360, "percent_of_heat": 2.2}, {"branch": 2, "at": "q = (1/19, 0, 0)", "equivalent_wavevectors": 6, "frequency_cm-1": 13, "speed_km_per_s": 2.5, "lifetime_ps": 1700, "percent_of_heat": 2.1}, {"branch": 3, "at": "q = (1/19, 1/19, 1/11)", "equivalent_wavevectors": 12, "frequency_cm-1": 45, "speed_km_per_s": 4.4, "lifetime_ps": 390, "percent_of_heat": 2.0}, {"branch": 1, "at": "q = (1/19, 0, 1/11)", "equivalent_wavevectors": 12, "frequency_cm-1": 16, "speed_km_per_s": 2.4, "lifetime_ps": 990, "percent_of_heat": 1.9}, {"branch": 3, "at": "q = (2/19, 0, 1/11)", "equivalent_wavevectors": 12, "frequency_cm-1": 52, "speed_km_per_s": 4.6, "lifetime_ps": 300, "percent_of_heat": 1.6}], "heat_capacity_weighted_anharmonic_linewidth_percent_of_frequency": 0.26, "cubic_forces_at_classical_thermal_displacements_percent_of_harmonic": 17, "four_phonon_percent_of_heat_carrying_phonons_scattering": 33, "tunnelling_percent_of_conductivity": 0}, "measured": ["Measured on InP (cubic, F-43m): thermal conductivity 70 W/(m K).", "Measured on InP (phase not stated): thermal conductivity 0.68 W/(cm K) (polycrystal, 298 K, n-type, n = 6.3e16 cm-3 at 77 K).", "Measured on InP (zincblende, F-43m): thermal conductivity 0.67 W/(cm K) (300 K, n-type, 7e15 to 2e17 cm-3, macrocrystalline).", "Measured on InP (zincblende, F-43m): thermal conductivity 68 W/(m K) (298 K).", "Measured on InP (F-43m): thermal conductivity 0.68 W/(cm K), or 68 W/(m K) (300 K, n-type).", "Measured on InP (F-43m): thermal conductivity 68 W/(m K) (300 K, handbook value).", "Measured on InP (zincblende, F-43m): thermal conductivity 0.7 W/(cm K), or 70 W/(m K) (300 K).", "Measured on InP (cubic, F-43m): thermal conductivity 68 W/(m K) (300 K)."], "ground_state": {"method": "r²SCAN+rVV10", "program": "dft", "energy_above_hull_meV_per_atom": 0, "magnetic_order": "none"}, "notes_on_the_results": {"notes": ["The conductivity would be 74% higher without four-phonon scattering, and 2% lower in the relaxation-time approximation. The rise without four-phonon scattering is more than those collisions' share suggests, partly since it rests on modes with little other scattering, which are sampled coarsely.", "Our own correction for the longest sound waves, which phono3py's mesh samples poorly, gives 8% of the conductivity.", "A separate calculation of its harmonic spectrum, by frozen waves, found no imaginary mode at its own wavevectors."]}, "run_times": {"this_property": ["Drawing of randomly displaced supercells: 1 s on 4 vCPUs (AMD EPYC).", "r²SCAN+rVV10 single point, 48 runs: from 4 s (32 atoms, 2×2×2 k-mesh) to 20 s (32 atoms, 36 k-points) on 16 vCPUs, summing to 7.3 min.", "r²SCAN+rVV10 single point, 64 runs: from 7 s (16 atoms, 2×2×2 k-mesh) to 17 s (28 atoms, 8 k-points) on 4 vCPUs (AMD EPYC), summing to 13 min.", "r²SCAN DFPT permittivity and Born charges with their ground state (4 atoms, 320 k-points, 847-point k-mesh for the density and further k-points of its own for the field's response): 66 s on 4 vCPUs (AMD EPYC).", "phono3py and FourPhonon, phonon Boltzmann transport with three-phonon scattering and randomly sampled four-phonon processes, after a fit of force constants to given forces (4 atoms, 3,971 three-phonon q-points): 5.5 min on 16 vCPUs (AMD EPYC).", "Together these used 4.3 vCPU-hours."]}}